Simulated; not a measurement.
{"formula": "Ba2ZnSi2O7", "space_group": "C2/c", "property": "the electronic and static permittivities, Born charges and optical vibrations at Γ", "method": {"name": "the dielectric response, starting from the crystal as relaxed in PBE", "program": "our DFT code", "run_in": "PBE", "as_run": ["Our DFT code calculated the response to a field and the vibrations at Γ by perturbation theory in PBE, for the relaxed crystal. The k-mesh may be coarse for the vibrations. It wasn't refined further, since a small error in their forces would change the static permittivity by under 4%."], "by_quantity": ["birefringence: PBE, of the electrons alone, at long wavelengths; in size", "refractive index: PBE, of the electrons alone, at long wavelengths"], "in_general": "Perturbation theory gives the electronic permittivity and, except in most magnets, the Born charges. Where it can't take the ground state's functional, another stands in. Harmonic vibrations give the ions' part. Against measurements, r²SCAN's electronic permittivity was typically 5% off (HSE06's 2%), at worst 31% high or 66% low, and the top frequency 3%. Across 120 crystals, r²SCAN's static permittivity was typically 4% off below 20, and 21% above. Our DFT code gives the electrons' response and force constants. A repeat uses VASP. Our own scripts take slopes where runs give only forces or Berry phases, impose symmetry and sum rules, find the modes, and apply Gonze and Lee's formulas."}, "notes": ["Our DFT code calculated the response to a field and the vibrations at Γ by perturbation theory in PBE, for the relaxed crystal. The k-mesh may be coarse for the vibrations. It wasn't refined further, since a small error in their forces would change the static permittivity by under 4%."], "structure": {"cell": {"a": 8.524, "b": 10.829, "c": 8.538, "beta": 111}, "sites": [["Ba", "8f", 0.2271, 0.0406, 0.4751], ["Zn", "4e", 0, 0.7419, 0.25], ["Si", "8f", 0.1132, 0.281, 0.137], ["O", "4e", 0, 0.3344, 0.25], ["O", "8f", 0.0272, 0.3522, 0.9557], ["O", "8f", 0.1079, 0.1315, 0.1327], ["O", "8f", 0.2004, 0.1569, 0.7665]], "relaxed_in": "PBE", "starting_structure": "a measured one from the Crystallography Open Database"}, "values": {"electronic_permittivity": 3.15, "static_permittivity": 10.4, "refractive_index": 1.774, "birefringence": 0.027, "lowest_optical_vibration_at_Γ_in_cm⁻¹": 58, "highest_vibration_at_Γ_without_the_longitudinal_shift_in_cm⁻¹": 942, "highest_vibration_at_Γ_with_the_longitudinal_shift_in_cm⁻¹": 1005}, "notes_on_the_results": {"notes": ["Electronic permittivity ε∞, with the ions held: 3.14 along b, and from 3.11 to 3.20 in the plane of a and c, with a mean of 3.15. Well below the gap and above the vibrations, the mean gives a refractive index of 1.774, and the birefringence is 0.027.", "Born charges in e, as means over directions, with their range over an element's sites: Ba +2.69, Zn +2.05, Si +2.92, O −1.98 to −1.87.", "Static permittivity, with the ions free and the cell held: 8.38 along b, and from 11.4 to 11.4 in the plane of a and c, with a mean of 10.4. Of the 7.25 that the ions add to the mean, 1.23 comes from the vibration at 156 cm⁻¹ (kinetic energy 65% O and 27% Zn), 1.22 from that at 104 cm⁻¹ (44% Ba, 23% Zn, 22% O and 12% Si) and 0.88 from that at 94 cm⁻¹ (41% Ba, 25% Zn, 24% O and 10% Si). The lowest vibration that adds 0.1 or more is at 82 cm⁻¹ (91% Ba), and adds 0.16. The polar vibrations' mean frequency, weighted by what each adds and taken over inverse squares, is 138 cm⁻¹.", "Optical vibrations at Γ, without the longitudinal shift, run from 58 to 942 cm⁻¹, and number 69. The lowest one's kinetic energy is 53% O, 27% Zn and 10% Ba, and the highest one's 53% O and 47% Si. With the field that a long polar wave brings, the highest frequency in any direction is 1005 cm⁻¹."]}, "run_times": {"this_calculation": ["Our DFT code, PBE DFPT Γ-point phonons, permittivity and Born charges with their ground state (24 atoms, 30 k-points, 48-point k-mesh for the field's response in a reduced basis): 2.8 min on 16 vCPUs (AMD EPYC)."]}}